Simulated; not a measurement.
{"formula": "C13H18N2O", "space_group": "P2_1", "property": "orbital make-up of the electronic states", "method": {"name": "r²SCAN+rVV10, with Löwdin's projections of the states", "program": "our DFT code", "known_error": "In our tests on 61 crystals, our DFT code and VASP agreed within 0.05 eV on a centre and 1 point on a share nine times in ten, but another choice of orbitals often changes a share by 10 to 60% of itself, and typically moves a centre by 0.1 eV, or by 0.3 for an early metal's d and 0.7 for a metal's p."}, "notes": ["Our DFT code projects the states on free atoms' orbitals, made orthogonal by Löwdin's method, and our own script averages over energy, so counts and shares are approximate.", "A shell's centre is the mean energy of the middle 80% of its filled states, over all its element's atoms, and its marks are the means around their 10% and 90% points. Its count includes its share of the bonds, so a formally empty shell has one too.", "Energies are from the valence-band top, and states are counted down to −12 eV. A shell may have gaps between its marks, so its centre is a mean and needn't be a level. Weight in a distant band can pull a mark far out, and the centre too.", "The shares of the highest filled and the lowest empty state are means over any states that are degenerate with them. Those within 0.3 eV can differ, since a flatter band nearby can outweigh that state.", "The rest of the states lies in shells that aren't named, such as most elements' outer s, or in no orbital, as between the atoms.", "The remaining notes are on the crystal's structure and ground state.", "In a crystal of molecules, the gap in r²SCAN+rVV10 was typically 35 to 45% narrower than by G₀W₀ in our tests."], "caution": "Some of these results are doubtful; see the notes after them.", "structure": {"cell": {"a": 5.859, "b": 6.782, "c": 13.863, "beta": 95.72}, "sites": [["C", "2a", 0.0135, -0.0046, 0.141], ["C", "2a", 0.0467, 0.5, 0.7526], ["C", "2a", 0.068, 0.8617, 0.4121], ["C", "2a", 0.1034, 0.3237, 0.3075], ["C", "2a", 0.1262, 0.8922, 0.3177], ["C", "2a", 0.178, 0.8859, 0.9155], ["C", "2a", 0.2008, 0.5202, 0.9284], ["C", "2a", 0.216, 0.7653, 0.4809], ["C", "2a", 0.2926, 0.9494, 0.8264], ["C", "2a", 0.3048, 0.7902, 0.7491], ["C", "2a", 0.338, 0.8244, 0.2941], ["C", "2a", 0.4277, 0.6985, 0.4566], ["C", "2a", 0.4878, 0.7289, 0.3635], ["H", "2a", -0.007, 0.8717, 0.8987], ["H", "2a", 0.0957, 0.4155, 0.5687], ["H", "2a", 0.0788, 0.8496, 0.1248], ["H", "2a", 0.0516, 0.4511, 0.3485], ["H", "2a", 0.1464, 0.1041, 0.1301], ["H", "2a", 0.166, 0.7402, 0.5532], ["H", "2a", 0.1783, 0.3813, 0.2433], ["H", "2a", 0.2004, 0.0791, 0.7959], ["H", "2a", 0.2088, 0.4191, 0.7521], ["H", "2a", 0.2062, 1.0007, 0.9705], ["H", "2a", 0.2394, 0.2474, 0.3523], ["H", "2a", 0.3791, 0.8581, 0.6875], ["H", "2a", 0.3887, 0.8445, 0.2216], ["H", "2a", 0.3472, 0.1782, 0.6555], ["H", "2a", 0.4253, 0.675, 0.7761], ["H", "2a", 0.4241, 0.7142, 0.9963], ["H", "2a", 0.4682, 0.9985, 0.8489], ["H", "2a", 0.4558, 0.1221, 0.4903], ["O", "2a", 0.3125, 0.3718, 0.9565], ["N", "2a", 0.0909, 0.6938, 0.7133], ["N", "2a", 0.2683, 0.702, 0.9571]], "relaxed_in": "r²SCAN+rVV10", "starting_structure": "a measured one from the Crystallography Open Database"}, "values": {"filled_shells": {"C 2p": {"electrons_per_atom": 2.8, "centre_eV": -5.44, "lower_mark_eV": -9.3, "upper_mark_eV": -2.2}, "H 1s": {"electrons_per_atom": 0.7, "centre_eV": -5.84, "lower_mark_eV": -10.0, "upper_mark_eV": -3.3}, "O 2p": {"electrons_per_atom": 4.7, "centre_eV": -3.45, "lower_mark_eV": -7.2, "upper_mark_eV": -1.3}, "N 2p": {"electrons_per_atom": 3.5, "centre_eV": -4.85, "lower_mark_eV": -10.0, "upper_mark_eV": -0.1}}, "shares_within_0.3_eV_of_the_valence_band_top_percent": {"N 2p": 62, "C 2p": 18, "H 1s": 13, "O 2p": 1, "the rest": 6}, "shares_within_0.3_eV_of_the_conduction_band_bottom_percent": {"C 2p": 87, "H 1s": 3, "N 2p": 1, "the rest": 8}, "shares_of_the_highest_filled_state_percent": {"N 2p": 62, "C 2p": 18, "H 1s": 13, "O 2p": 1, "the rest": 6}, "shares_of_the_lowest_empty_state_percent": {"C 2p": 87, "H 1s": 3, "N 2p": 1, "the rest": 9}}, "ground_state": {"method": "r²SCAN+rVV10", "program": "our DFT code", "energy_above_hull_meV_per_atom": 138, "magnetic_order": "none"}, "notes_on_the_results": {"notes": ["What a shell has below the lowest energy that is counted, as in the 2s bands of N, O and F, is left out, so its count can be short. That limit may run through a band here, so the marks and centres of N 2p may depend on it.", "The remaining notes are on the crystal's structure and ground state.", "Its volume ends 5% smaller than in the measured structure from which it began. The calculation leaves out thermal and zero-point expansion."]}, "run_times": {"this_property": ["Our DFT code, r²SCAN+rVV10 single point with density of states (68 atoms, 60 k-points, 320-point k-mesh for the density of states): 4.1 min on 16 vCPUs (Intel Xeon)."]}}